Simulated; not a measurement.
{"formula": "KSrYWO6", "space_group": "F-43m", "property": "refractive index and optical absorption", "method": {"name": "r²SCAN by independent particles, moved to HSE06's gap, without excitons, local fields, phonons or spin–orbit coupling", "program": "dft", "known_error": "In our tests on 54 crystals with direct gaps over 1.2 eV, it missed the refractive index measured below the gap by 3% on average, while Abbe numbers were about a quarter too high, and absorption near the edge was often only half the measured."}, "notes": ["If p, d or f levels of W form a band edge, spin–orbit coupling mixes them, which can brighten a weak or forbidden transition, though not one that parity forbids.", "The onsets share the error of HSE06's gap. In our tests on 25 oxides of early transition metals to which it gave 2 to 4 eV, HSE06 missed the measured gap, mostly an edge of absorption, by 0.4 eV on average, and was usually too wide.", "Coordinates of k are in the reciprocal axes of the conventional cell.", "The remaining notes are on the crystal's structure and ground state.", "The gap in r²SCAN is typically 20 to 30% too narrow, by our tests."], "caution": "Some of these results are doubtful; see the notes after them.", "structure": {"cell": {"a": 8.275}, "sites": [["K", "4a", 0, 0, 0], ["Sr", "4b", 0.5, 0.5, 0.5], ["Y", "4c", 0.25, 0.25, 0.25], ["W", "4d", 0.75, 0.75, 0.75], ["O", "24g", 0.5182, 0.25, 0.25]], "relaxed_in": "r²SCAN", "starting_structure": "a calculated one from the Materials Project"}, "values": {"refractive_index_at_long_wavelengths": 2.02, "electronic_permittivity": 4.1, "refractive_index_at_589_nm": 2.08, "abbe_number": 24, "onset_of_direct_absorption_at_1_per_μm_eV": 4.55, "onset_above_band_gap_eV": 0.58, "onset_of_direct_absorption_at_10_per_μm_eV": 4.66, "direct_absorption_at_589_nm_per_μm": 0, "efficiency_of_an_ideal_solar_cell_0.5_μm_thick_by_direct_absorption_percent": 0.0}, "ground_state": {"method": "r²SCAN", "program": "dft", "energy_above_hull_meV_per_atom": 28, "magnetic_order": "none"}, "notes_on_the_results": {"notes": ["Every transition is moved up by 0.98 eV, which makes the least direct gap 4.01 eV, as in HSE06. The band gap in HSE06 is 3.97 eV, and without phonons nothing is absorbed between the two.", "The transition across r²SCAN's least direct gap, at a point near k = (0.57, 0, 0), is forbidden or nearly so: its Kane energy 2|p|²/m is under 0.01 eV. The first transition at that point whose mean Kane energy is 1 eV or more lies 0.67 eV higher.", "Direct absorption that is under 1 per μm, but can still matter in a thick piece, begins at the least direct gap of 4.01 eV.", "Up to 11 eV, the mean ε₂, smoothed by 0.1 eV, has peaks of 8.0 at 5.9 eV and 4.5 at 10.2 eV.", "Spin–orbit coupling, which is left out, narrows the least direct gap by 0.11 eV, and may move the onsets by as much."]}, "run_times": {"this_property": ["HSE06 single point with band energies (10 atoms, 4×4×4 k-mesh, bands at 1 k-point): 18 s on 16 vCPUs (AMD EPYC).", "r²SCAN single point with independent-particle optics (10 atoms, 5×5×5 k-mesh, 86 bands, k·p interpolation between the k-points): 18 s on 4 vCPUs (AMD EPYC).", "r²SCAN single point with independent-particle optics (10 atoms, 5×5×5 k-mesh, 1 k-point for the optics, 32 empty bands): 5 s on 4 vCPUs (AMD EPYC).", "Together these used 6.3 vCPU-minutes."]}}